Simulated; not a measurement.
{"property": "capture of carriers at a defect's level", "host": "β-Ga₂O₃", "formula": "Ga2O3", "space_group": "C2/m", "defect": "Ti on a site of Ga next to a vacancy of O", "symbol": "Ti_Ga–v_O", "level": "(+1/0)", "lies_on": "site 2 of Ga's 2 kinds (6 O at a mean 2.00 Å in the crystal) and site 3 of O's 3 kinds (3 Ga at a mean 1.87 Å in the crystal)", "series": ["Capture at the levels of Ti_Ga–v_O in β-Ga₂O₃", "Capture at the (+1/0) level of Ti_Ga in β-Ga₂O₃, alone and with a neighbouring defect", "Capture at the (+1/0) level of v_O in β-Ga₂O₃, alone and with a neighbouring defect"], "method": "Every value is calculated by DFT, and not measured, in our plane-wave PAW DFT code. Each is under its method's name: the screened hybrid HSE06; DD-r²SCAN, which is r²SCAN with a share of 1/ε∞ = 0.265 of unscreened exact exchange; the middle-range hybrid HISS; or plain r²SCAN, whose gap is too narrow. The cell has 170 sites, on r²SCAN's lattice, with one mean-value k-point and smooth cutoffs centred on 510 eV (HSE06 and HISS) and 540 eV (DD-r²SCAN and r²SCAN). Each charge's start came from a search of many sites, shapes and spins in r²SCAN and HSE06, on an earlier build. HSE06 relaxed those starts. To find two states that a downhill path joins, one charge's structure is then given the other charge and relaxed. Each method relaxed both states at those spins, and followed each along the line through the minima, with closed shells kept unpolarised. Lower electronic states were searched for at both minima's structures, and not at the other points. The points take a looser SCF tolerance than the default, which moved a test's energy by under 0.2 meV. Where the carrier leaves its orbital on the defect, the difference of the two curves is extended as a straight line. Levels have Kumagai and Oba's correction (Phys. Rev. B 89, 195205), and count from that method's own band edges. The ions beyond the cell are added, as a second vibration that a point charge displaces, to the relaxation energies, Huang–Rhys factors, light, barriers and cross-sections. Cross-sections follow Alkauskas, Yan and Van de Walle (Phys. Rev. B 90, 075202), on each method's anharmonic curves. All take HSE06's electron–phonon coupling with the bands within 26 meV of the edge, uncorrected for the cell's charge, and a point charge's Sommerfeld factor at HSE06's harmonic mean mass. That analysis is by our own code. There is no spin–orbit coupling, dispersion term, vibrational entropy or narrowing of the gap by vibrations.", "lab_check": {"result": "This kind missed most of the marks that were set before it was compared with measurements. Only its levels passed. The figures are HSE06's, mostly for Si, Ge and GaN, and no gate oxide or silicon nitride was checked.", "levels": "Passed in HSE06 and DD-r²SCAN, and missed in the other two. 55 of 57 were found, and missed by 0.13 eV on average (10% of the gap), and by up to 0.67. DD-r²SCAN's missed by 0.13, HISS's by 0.18 and r²SCAN's by 0.28. Differences within a host missed by 0.14 eV, which is 90% of their mean size, though those over 0.2 eV had the right sign in 93% of pairs. The only three in oxides (Ga₂O₃ and ZnO) were all about 0.4 eV too shallow (34 to 71% of their depth). HSE06's gaps of GaN and AlN are 8% too narrow, and the other hybrids' 5 to 16% too wide. Oxides' gaps may be further off.", "relaxation_energies": "Missed. 20 were too large by 0.17 eV on average (53% of the measured mean), as an offset and not a factor, and the other hybrids' were larger still. In GaN about 0.07 eV of that comes from how the measured ones are defined. Changes within a host were good to 28%, and those over 0.1 eV had the right sign in 96% of pairs. Ten phonon energies were 37% too low, largely as they leave out the ions beyond the cell.", "light": "Missed. All 16 energies were too low, by 0.45 eV on average (17%; DD-r²SCAN's missed by 12% and HISS's by 11%) and by up to 1.3 in ZnO, though changes over 0.2 eV within a host all had the right sign. Ten widths in GaN were within 11% on average, but their order was unreliable.", "cross_sections": "Missed badly. 30 of 44 got a value. The 16 that release under three times their relaxation energy were off by a median factor of 10, and by up to 10⁵. The other 14 were off by a median factor of about 6,000, and by up to 10¹⁰ or more, nearly all too low, as were all 7 at attractive centres.", "barriers": "Missed. The cross-sections' own had a value for only 11, which missed by 0.02 eV on average, or as much as their size. Of the 16 classical barriers on the curves, 8 were under 0.1 eV, and the rest were 0.12 to 2.3 eV. So a high barrier or a small cross-section here doesn't show that the real capture is slow."}, "known_error": "A random sample, of 69 levels of 25 defects, was repeated in HSE06 in a cell about twice as large, at one k-point. In gaps over 2 eV the levels moved by 0.3% of the gap on average, the relaxation energies by 1.5% of their mean and the barriers by 5% of theirs. In narrower gaps those were 1.3%, 7% and 27%, the last mostly in a few cases. Cross-sections typically moved under twofold, but at worst by over 10⁵ (in Ge). By the later, fuller set of those repeats, about one in nine distances between the minima, and one in seven Huang–Rhys factors, moved by 10% or more. Searching 26 crossings in all coordinates changed their barriers by about 20% of their mean, and lowered 5 by over 0.1 eV. In a small cell, VASP's HSE06 repeated 172 sums of the two relaxation energies to 0.3% of their mean in the wider gaps, and to 0.5% in the narrower. In one more it ended in another electronic state, and was 55% higher. A barrier that rests on an extended curve is rough. Searching 61 defects again, with three times the random moves, found a lower state at 7 of their 183 stable charges (4%).", "definitions": "Q is the mass-weighted distance along the straight line from the higher charge's minimum (x = 0) to the lower's (x = 1). A charge's relaxation energy is its energy at the other's structure above its own minimum. Its phonon energy is from the cell's curvature along Q about that minimum, and its Huang–Rhys factor counts the phonons in its relaxation. A barrier on the curves is the least classical energy at which the two states meet, with the carrier at its band's edge. Tunnelling or a crossing off the line can make a real activation energy far lower, and a repulsive centre's field adds to it. Marcus's is (released − λ)²/4λ, for the mean relaxation energy λ, where the two are within twofold. A capture is inverted if it releases more than the final charge's relaxation energy. Light's energies are vertical ones, between the level and that band's edge. They're given where they lie in the gap and both charges keep the carrier on the defect, and don't show that it glows. A width is at half height, for a Gaussian. It takes one vibration along the line for all those in the cell, and so is narrower than they would give wherever soft and stiff ones both take part. A cross-section is for direct capture by many phonons alone, into one final structure, and is the coefficient over √(3kT/m), with the density-of-states mass. It leaves out capture through excited or hydrogen-like states, other vibrations, Auger capture and light, so a real one can be far larger. The carrier is taken to be in its band, though many oxides trap holes by themselves. A host's atom between the sites, with an empty site beside it, has sometimes just swung aside by about 1 Å, with its bonds whole. A small v is a vacancy.", "notes_with_values_in_HSE06_unless_they_name_another_method": ["In this host HSE06 traps a hole with no defect, about 0.24 eV from its band's edge. So a defect binds one only by as much as its level is deeper than that."], "band_gap_eV": {"HSE06": 4.21, "DD-r²SCAN": 5.54, "HISS": 5.39, "r²SCAN": 3.02}, "level_above_valence_band_eV": {"HSE06": 3.32, "DD-r²SCAN": 3.79, "HISS": 3.55, "r²SCAN": 2.76}, "distance_between_the_minima_u½Å": {"HSE06": 2.16, "DD-r²SCAN": 2.11, "HISS": 2.18, "r²SCAN": 2.44}, "longest_move_of_an_atom_Å": {"HSE06": 0.16, "DD-r²SCAN": 0.14, "HISS": 0.15, "r²SCAN": 0.2}, "part_of_each_relaxation_energy_from_ions_beyond_the_cell_eV": 0.3, "states": [{"charge": 1, "net_spin_μB": 0, "structure_in_HSE06": "One Ti lies on a 6-fold site of Ga, with 5 O at 1.84 to 2.06 Å. A 3-fold site of O is empty, 2.14 Å from the Ti. Of the host's other atoms, these have drawn together: Ga–Ga from 3.04 to 2.55 Å.", "relaxation_energy_eV": {"HSE06": 1.08, "DD-r²SCAN": 1.13, "HISS": 1.17, "r²SCAN": 1.04}, "phonon_energy_meV": {"HSE06": 39, "DD-r²SCAN": 41, "HISS": 41, "r²SCAN": 34}, "Huang_Rhys_factor": {"HSE06": 24.0, "DD-r²SCAN": 24.0, "HISS": 25.0, "r²SCAN": 26.0}}, {"charge": 0, "net_spin_μB": 1, "structure_in_HSE06": "One Ti lies on a 6-fold site of Ga, with 5 O at 1.92 to 2.12 Å. A 3-fold site of O is empty, 1.99 Å from the Ti.", "relaxation_is_a_rough_one_from_an_extended_curve_in": "r²SCAN", "relaxation_energy_eV": {"HSE06": 1.15, "DD-r²SCAN": 1.24, "HISS": 1.29, "r²SCAN": 0.99}, "phonon_energy_meV": {"HSE06": 39, "DD-r²SCAN": 41, "HISS": 41, "r²SCAN": 33}, "Huang_Rhys_factor": {"HSE06": 26.0, "DD-r²SCAN": 27.0, "HISS": 28.0, "r²SCAN": 25.0}}], "electron_capture": {"reaction": "Ti_Ga–v_O(+1) + e⁻ → Ti_Ga–v_O(0)", "centre": "attractive", "energy_released_eV": {"HSE06": 0.89, "DD-r²SCAN": 1.75, "HISS": 1.85, "r²SCAN": 0.26}, "barrier_rests_on_an_extended_curve_in": "DD-r²SCAN, HISS and r²SCAN", "barrier_on_the_curves_eV": {"HSE06": 0.01, "DD-r²SCAN": 0.05, "HISS": 0.06}, "Marcus's_barrier_eV": {"HSE06": 0.01, "DD-r²SCAN": 0.07, "HISS": 0.08, "r²SCAN": 0.14}, "emitted_light_eV": {"DD-r²SCAN": 0.51, "HISS": 0.55}, "absorbed_light_that_frees_the_carrier_eV": {"HSE06": 1.97, "DD-r²SCAN": 2.88, "HISS": 3.02, "r²SCAN": 1.3}, "direct_multiphonon_cross_section_at_300_K_cm²": {"HSE06": 2.7e-14, "DD-r²SCAN": 1.3e-14, "HISS": 1.2e-14, "r²SCAN": 2.8e-16}, "its_range_among_the_hybrids_in_decades": 0.4, "in_HSE06": {"coupling_eV_per_u½Å": 0.035, "coupling_taken_at": "Ti_Ga–v_O(0)", "Sommerfeld_factor_at_300_K": 7.7, "coefficient_at_300_K_cm³_per_s": 6e-07, "cross_section_cm²": {"150 K": 5.6e-14, "450 K": 1.7e-14}, "its_activation_energy_near_300_K_eV": -0.03}}, "hole_capture": {"reaction": "Ti_Ga–v_O(0) + h⁺ → Ti_Ga–v_O(+1)", "centre": "neutral", "energy_released_eV": {"HSE06": 3.32, "DD-r²SCAN": 3.79, "HISS": 3.55, "r²SCAN": 2.76}, "Marcus's_barrier_eV": {"HSE06": 1.08, "DD-r²SCAN": 1.44, "HISS": 1.08, "r²SCAN": 0.75}, "emitted_light_eV": {"HSE06": 2.23, "DD-r²SCAN": 2.66, "HISS": 2.37, "r²SCAN": 1.72}, "its_width_at_0_K_eV": {"HSE06": 0.53, "DD-r²SCAN": 0.54, "HISS": 0.55, "r²SCAN": 0.5}, "absorbed_light_that_frees_the_carrier_eV": {"DD-r²SCAN": 5.03, "HISS": 4.84}, "doubts_on_the_cross_section": "In HSE06 the capture releases over three times its relaxation energy, where one vibration gives far too little, and other routes usually take over.", "direct_multiphonon_cross_section_at_300_K_cm²": {"HSE06": "under 1e-24", "DD-r²SCAN": "under 1e-24", "HISS": "under 1e-24", "r²SCAN": 1.2e-23}, "in_HSE06": {"coupling_eV_per_u½Å": 0.004, "coupling_taken_at": "Ti_Ga–v_O(+1)", "Sommerfeld_factor_at_300_K": 1.0}}, "agreement_between_methods": {"the_level_lies": {"in the gap's upper half": "HSE06, DD-r²SCAN, HISS and r²SCAN"}, "the_lower_barrier_on_the_curves_is": {"the electron's": "HSE06, DD-r²SCAN, HISS and r²SCAN"}, "the_electron's_capture_is": {"not inverted": "HSE06 and r²SCAN", "inverted": "DD-r²SCAN and HISS"}, "the_hole's_capture_is": {"inverted": "HSE06, DD-r²SCAN, HISS and r²SCAN"}, "range_of_λ_among_the_hybrids_as_percent_of_its_mean": 10}, "atoms_in_HSE06": {"orbital_that_takes_the_carrier": "By Löwdin's projections at x = 0.5 and one k-point, which can make like atoms differ, it has 84% on Ti1 (mostly d), and 0% on the half of the atoms that is furthest from the defect.", "bonds_and_near_distances_that_change_most_Å_from_+1_to_0": ["O1–Ti1 1.840 → 2.012", "O3–Ti1 1.847 → 1.991", "Ga2–Ti1 3.339 → 3.205", "O1–Ga6 2.225 → 2.094", "O1–Ga5 2.224 → 2.104", "Ga1–Ti1 3.338 → 3.221", "O3–Ga3 2.052 → 1.937", "Ga4–O2 2.056 → 1.977"], "shortest_distances_between_a_vacancy's_neighbours_Å": ["Ga–Ga 2.55 → 2.56 (3.04 in the perfect crystal)", "Ga–Ti 3.34 → 3.20 (3.33 in the perfect crystal)", "Ga–Ti 3.34 → 3.22 (3.33 in the perfect crystal)"], "columns": "atom | place at x = 0, in Å from the defect's middle | move to x = 1, in Å | moments at x = 0 and 1, in μB | Bader charges likewise", "nearest_atoms": ["Ti1 | 1.05 0.00 0.16 | -0.14 0.01 0.00 | 0.00 0.88 | 2.36 2.02", "Ga1 | -1.97 -1.27 -0.43 | 0.00 -0.01 -0.01 | 0.00 0.01 | 1.36 1.34", "Ga2 | -1.97 1.28 -0.43 | 0.00 0.00 -0.01 | 0.00 0.01 | 1.36 1.36", "O1 | 2.80 0.00 0.76 | 0.00 0.01 0.10 | 0.00 0.02 | -1.28 -1.34", "O2 | 1.11 1.43 -1.00 | 0.02 0.08 0.00 | 0.00 0.00 | -1.28 -1.33", "O3 | 1.11 -1.43 -1.00 | 0.09 -0.13 -0.02 | 0.00 0.03 | -1.28 -1.35", "O4 | 0.70 -1.46 1.57 | -0.01 -0.05 0.01 | 0.00 0.00 | -1.35 -1.37", "O5 | 0.69 1.46 1.57 | 0.02 0.09 0.04 | 0.00 0.02 | -1.35 -1.37", "Ga3 | 0.82 -3.07 0.20 | 0.02 0.01 -0.04 | 0.00 0.00 | 2.05 2.05", "Ga4 | 0.81 3.07 0.21 | 0.01 -0.01 -0.01 | 0.00 0.00 | 2.05 2.05", "Ga5 | 2.60 -1.57 2.32 | -0.01 0.04 -0.04 | 0.00 0.00 | 2.04 2.05", "Ga6 | 2.61 1.57 2.32 | -0.01 -0.04 -0.04 | 0.00 0.01 | 2.04 2.05", "Ga7 | 4.22 0.00 -0.52 | -0.09 0.00 0.06 | 0.00 0.01 | 1.98 1.97"]}, "curves_in_HSE06": {"columns": "x | Q in u½Å | the cell's energy in eV above its own minimum, of Ti_Ga–v_O(+1) | of Ti_Ga–v_O(0). Brackets mark a point that the curve leaves out, as one charge's electrons are changing their state there or before it, and a dash one that wasn't obtained.", "points": ["-1.60 | -3.45 | 2.625 | –", "-1.20 | -2.60 | 1.420 | –", "-0.81 | -1.76 | 0.617 | –", "-0.41 | -0.89 | 0.152 | (1.480)", "0.00 | 0.00 | 0.000 | 0.853", "0.25 | 0.54 | 0.053 | 0.476", "0.50 | 1.08 | 0.205 | 0.210", "0.75 | 1.62 | 0.451 | 0.052", "1.00 | 2.16 | 0.785 | 0.000", "1.41 | 3.04 | 1.510 | 0.139", "1.85 | 4.00 | 2.534 | 0.598", "2.30 | 4.98 | 3.831 | 1.398", "2.78 | 6.01 | 5.473 | 2.599"]}, "host_crystal": {"primitive_cell_Å": ["0.0000 3.0398 0.0000", "-1.3888 0.0000 5.6410", "6.1283 -1.5199 0.0022"], "supercell_matrix": [[-2, -2, -1], [-4, 1, 0], [1, -1, -2]], "nearest_image_Å": 12.6, "means_over_directions_in_r²SCAN": {"optical_permittivity": 3.78, "static_permittivity": 11.0, "mean_longitudinal_optical_phonon_meV": 80}, "masses_of_one_band_and_valley_in_HSE06": {"electron": {"density_of_states": 0.27, "harmonic_mean": 0.27}, "hole": {"density_of_states": 3.7, "harmonic_mean": 3.6}}}, "notes_on_the_results": {"notes_with_values_in_HSE06_unless_they_name_another_method": ["In the search for starts this pair at +1 and 0 lay above its separated parts at every Fermi level, so there it isn't bound, and would last only while they can't move."]}, "run_times": ["HSE06 relaxation and search for lower electronic states in our DFT code, 3 runs (169 atoms): 22 to 67 s each on one H100.", "HSE06 in our DFT code: both charges' relaxations, the points of both curves, and the searches for lower electronic states (169 atoms): 214 s on one H100.", "HSE06 relaxation of the perfect supercell, and band edges in the primitive cell, in our DFT code (170 atoms): 19 s on one H200.", "HSE06 electron–phonon couplings with the band edges in our DFT code (169 atoms): 189 s on one H100.", "DD-r²SCAN in our DFT code: both charges' relaxations, the points of both curves, and the searches for lower electronic states (169 atoms): 301 s on one H100.", "DD-r²SCAN relaxation of the perfect supercell, and band edges in the primitive cell, in our DFT code (170 atoms): 17 s on one H200.", "HISS in our DFT code: both charges' relaxations, the points of both curves, and the searches for lower electronic states (169 atoms): 280 s on one H100.", "HISS relaxation of the perfect supercell, and band edges in the primitive cell, in our DFT code (170 atoms): 51 s on one H200.", "r²SCAN in our DFT code: both charges' relaxations, the points of both curves, and the searches for lower electronic states (169 atoms): 926 s on 32 vCPUs (Intel Xeon 6975P-C).", "r²SCAN relaxation of the perfect supercell, and band edges in the primitive cell, in our DFT code (170 atoms): 20 s on 32 vCPUs (AMD EPYC)."]}